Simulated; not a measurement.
{"title": "On amorphous AlOF, Si(CH₃)₃(NMe₂) hands one NMe₂ to one Al atom, and leaves with one of the surface's halogen atoms", "sort": "barrier of a ligand exchange", "process": "A model of a step in thermal atomic layer etching. Materials and reagents are varied systematically, so this pair needn't be a known or workable etch.", "equation": "F* + Si(CH₃)₃(NMe₂) → NMe₂* + SiF(CH₃)₃", "notation": "A star marks what is bound to the surface. Each gas is the one written molecule, though some would condense or form dimers, as those of Al and Ga do strongly. NMe₂ is dimethylamide.", "surface": "amorphous AlOF. The reacting atom is one of the top Al atoms, chosen for its bonds to F. It starts with 4 F and 2 O as neighbours, of which 1 F is terminal. Only paths that hand the ligand to that atom were searched. A deeper search found a form 0.21 eV lower in r²SCAN+rVV10, from which no path was sought.", "series": [{"series": "On fluorides and fluorinated surfaces, Si(CH₃)₃(NMe₂) hands one NMe₂ to a metal atom, and leaves with one of the surface's halogen atoms", "what_changes": "the surface", "here": "amorphous AlOF"}, {"series": "On amorphous AlOF, Si(CH₃)₃L hands one L to one Al atom, and leaves with one of the surface's halogen atoms", "what_changes": "the ligand L", "here": "NMe₂"}], "method": {"slab": "The slab is the lowest of 16 melts that were quenched within about 25 ps by the learned potential PET-MAD with D3(BJ). Both its sides were relaxed in r²SCAN+rVV10 before its lowest atoms were held. For this record DFT relaxed all but the 50 held atoms of the slab's 108 (Al₃₆O₃₆F₃₆), in a periodic cell of 11.80 by 11.80 Å at 90° (1.39 nm²) that is 27.5 Å high.", "dft": "Plane-wave PAW DFT, with a cutoff of 570 eV (around which the plane waves fade out), the Γ point alone, Gaussian smearing of 0.02 eV and a dipole correction. Each gas is one molecule in a box, at the same cutoff. Structures were converged on r²SCAN+rVV10's own forces, to 0.03 eV/Å unless a doubt says otherwise, by our optimiser, in which a learned potential only chooses the next point. Each energy is then a single point with a search for lower electronic states, magnetic ones included. The values in HSE06-D3(BJ), rev-vdW-DF2, RPBE and ωB97M-V are such single points on r²SCAN+rVV10's structures, and not those methods' own minima or saddles. RPBE has no dispersion term, so can put a state that dispersion binds, as it does a large adsorbed molecule, far too high.", "search": "Paths were searched with the potential PET-MAD (PET-MAD-S 1.6, learned from r²SCAN without spin), with D3(BJ) added. From 15 choices of reacting atoms it relaxed 224 poses with the bonds half made, tried to climb from 32 of them to saddles, and drove the bonds from 20 other starts, and found 26 paths, repeats included. The choices were of these sorts: Si goes to a terminal F of the same Al atom; Si goes to a bridging F of the same Al atom; Si goes to a terminal F that isn't bonded to that Al atom; Si goes to a bridging F that isn't bonded to that Al atom. 5 of the lowest paths were then tried in DFT. The record gives one that runs downhill from the gas if there is one, and otherwise the lowest, preferring those without side reactions. Each saddle has a negative curvature in DFT, and was followed down on both sides. A lower path, or another reaction altogether, may exist. Any barrier between the gas and the path's start wasn't searched for in DFT. Where a path's products lie above its saddle, it was ranked mostly by their energy in the potential. The potential also searched for deeper bound states, from about 30 starts in which the ligand had already passed. By the potential, none was deep enough for its rise to the products to exceed the path's largest. DFT relaxed the adsorbed complex from a given start, which was adapted from a like gas's structure on this face.", "zero_point_terms": "They are harmonic, from the vibrations of 18 atoms at and around the reacting bonds, with all the others held. None is given for a value whose free molecule isn't wholly among those atoms.", "warnings": "The optimiser's points go through the program's interface for dynamics, which can warn of a trajectory's energy whenever the search jumps to an unrelated structure. A real change of electronic state at a given structure shows against its single point, and is then listed as a doubt."}, "known_errors": ["This sort missed our check against the temperatures at which chlorosilanes begin to exchange Cl for F on fluoride powders, which tests only an order. Over 14 cases, the path's highest point over the free reagent in r²SCAN+rVV10 put 16 of 22 like pairs (73%) in the measured order, where the mark was 75% and chance gives 50%. No other reagent or sort of surface was tested. Si(CH₃)₄, which doesn't react, lay above SiCl₄ on 5 of the 5 fluorides that have both values, where the mark was 5 of 6. No single step's measured barrier was found.", "A search with twice the effort and another seed led DFT to a highest saddle or a product over 0.1 eV lower in 8 of 28 repeated cases (by up to 1.19 eV), and to another sort of outcome in 3. On bare oxides alone, it found a lower one in 4 of 7. A finer k-mesh changed 14 cases' energies by 0.003 eV on average (0.4% of their mean size), and by at most 0.01.", "Molecules and crystals passed our check of the changes between like cases, against measured or tabulated enthalpies, which include the vibrations that these energies lack. r²SCAN+rVV10's mean errors, with their shares of the enthalpies' mean size, were 0.17 eV (5%) for 19 sublimations of halides, 0.10 eV (9%) for 13 gaseous dimers and adducts, 0.31 eV (33%) for 9 gas reactions that each exchange two to four F for Cl (half of it from InF₃ alone) and 0.33 eV (35%) for 4 reactions that form gaseous acetylacetonates. In the first two groups its values mostly lie above the enthalpies. On r²SCAN+rVV10's structures the four shares were 4, 8, 50 and 52% in HSE06-D3(BJ); 11, 10, 39 and 46% in rev-vdW-DF2; 43, 42, 41 and 53% in RPBE; 4, 5, 35 and 24% in ωB97M-V.", "Energies are electronic ones, extrapolated to no smearing, with no zero-point, thermal or entropy terms and no spin–orbit coupling. They hold for this slab and coverage, and the slab's size wasn't varied for this case."], "doubts": ["An amorphous surface has many unlike sites, and this is one site of one small model.", "Some of these results are doubtful; see the notes after them."], "reacting_bonds": {"site_and_mechanism": "Si goes to a bridging F of the same Al atom", "bonds_to_form": ["N122–Al1", "Si109–F57"], "bonds_to_break": ["Si109–N122"], "bonds_free_to_break_or_stay": ["F57–Al1", "F57–Al3"]}, "outcome": "Two saddles were found on the path.", "values": [{"quantity": "barrier", "definition": "The energy of saddle 2 less that of the adsorbed complex. It's the path's largest rise from a minimum to a later saddle. The path itself starts 1.84 eV above the latter, and no barrier between those two was calculated.", "eV": {"r²SCAN+rVV10": 3.25, "HSE06-D3(BJ)": 3.27, "rev-vdW-DF2": 3.29, "RPBE": 3.88, "ωB97M-V": 3.25}, "agreement": "The slab's 4 methods with dispersion span 0.04 eV, or 1% of r²SCAN+rVV10's value.", "zero_point_term_to_add_eV": {"r²SCAN+rVV10": -0.04}}, {"quantity": "saddle's energy from the gas", "definition": "The energy of saddle 2 less that of the reactants apart. It's negative where the saddle lies below the gas's level.", "eV": {"r²SCAN+rVV10": 0.91, "HSE06-D3(BJ)": 0.97, "rev-vdW-DF2": 1.08, "RPBE": 2.75, "ωB97M-V": 0.87}, "agreement": "The slab's 4 methods with dispersion agree on the sign, and span 0.21 eV, or 23% of r²SCAN+rVV10's value. RPBE, without dispersion, has the same sign as r²SCAN+rVV10."}, {"quantity": "reverse barrier", "definition": "The energy of saddle 2 less that of the path's end. It's the largest such rise on the way back from the path's end.", "eV": {"r²SCAN+rVV10": 2.45, "HSE06-D3(BJ)": 2.56, "rev-vdW-DF2": 2.42, "RPBE": 2.76, "ωB97M-V": 2.45}, "agreement": "The slab's 4 methods with dispersion span 0.14 eV, or 6% of r²SCAN+rVV10's value.", "zero_point_term_to_add_eV": {"r²SCAN+rVV10": -0.03}}, {"quantity": "adsorption energy", "definition": "The energy of the adsorbed complex less that of the reactants apart. It's negative where the gas binds, before it reacts. Only places near the reacting sites were searched.", "eV": {"r²SCAN+rVV10": -2.34, "HSE06-D3(BJ)": -2.3, "rev-vdW-DF2": -2.21, "RPBE": -1.13, "ωB97M-V": -2.38}, "agreement": "The slab's 4 methods with dispersion agree on the sign, and span 0.17 eV, or 7% of r²SCAN+rVV10's value. RPBE, without dispersion, has the same sign as r²SCAN+rVV10."}, {"quantity": "reaction energy", "definition": "The energy of the products apart less that of the reactants apart. It's negative where the step releases energy. The surface after was relaxed from this path's end, and may not be in its lowest form.", "eV": {"r²SCAN+rVV10": -0.36, "HSE06-D3(BJ)": -0.39, "rev-vdW-DF2": -0.32, "RPBE": 0.07, "ωB97M-V": -0.4}, "agreement": "The slab's 4 methods with dispersion agree on the sign, and span 0.08 eV, or 22% of r²SCAN+rVV10's value. RPBE, without dispersion, has the opposite sign to r²SCAN+rVV10."}, {"quantity": "reaction energy before anything leaves", "definition": "The energy of the path's end less that of the reactants apart.", "eV": {"r²SCAN+rVV10": -1.54, "HSE06-D3(BJ)": -1.59, "rev-vdW-DF2": -1.34, "RPBE": -0.02, "ωB97M-V": -1.58}, "agreement": "The slab's 4 methods with dispersion agree on the sign, and span 0.25 eV, or 16% of r²SCAN+rVV10's value."}, {"quantity": "desorption energy of what leaves", "definition": "The energy of the products apart less that of the path's end. It includes the surface's relaxation afterwards, and no barrier to it was searched for.", "eV": {"r²SCAN+rVV10": 1.18, "HSE06-D3(BJ)": 1.2, "rev-vdW-DF2": 1.01, "RPBE": 0.09, "ωB97M-V": 1.19}, "agreement": "The slab's 4 methods with dispersion agree on the sign, and span 0.19 eV, or 16% of r²SCAN+rVV10's value. RPBE, without dispersion, has the same sign as r²SCAN+rVV10."}, {"quantity": "reaction energy once the surface has settled", "definition": "The same equation's energy, with the surface after in the lowest form that a separate search found for the ligand on that atom. It was relaxed by DFT, at a cutoff of 570 eV throughout, and no path to it was calculated. This record's doubts don't cover that form. It counts from the lower form of the starting surface, and not from the path's own. Any moves count from a rebuilt surface, 0.21 eV below the prepared one in r²SCAN+rVV10, in which the Al atom has 4 F and 2 O as neighbours. An O and an F have also traded sites about 5 Å from that atom, which gives 0.05 eV of that gain.", "eV": {"r²SCAN+rVV10": -0.39, "rev-vdW-DF2": -0.34, "RPBE": 0.08, "HSE06-D3(BJ)": -0.42, "ωB97M-V": -0.42}, "agreement": "The slab's 4 methods with dispersion agree on the sign, and span 0.08 eV, or 21% of r²SCAN+rVV10's value. RPBE, without dispersion, has the opposite sign to r²SCAN+rVV10."}], "notes": ["No rate is given, since the barrier or the vibrations that were calculated don't support one."], "states": {"about": "All of these are r²SCAN+rVV10's, unless a key names another method. An atom's number is its place in the cell, and a bonded neighbour is any atom within about 1.3 times the sum of the covalent radii, which at a saddle can be a mere contact. Energies count from the surface before the step, with any arriving gas far away. An imaginary wavenumber is from DFT's curvature along a direction that the optimiser's model gave, so its size is a lower limit. A slab's gap and edges are those of the whole thin slab at its k-points, surface states and underside included, so they aren't the material's own. Where a molecule has no bound empty level, its LUMO is a state of its box. The dipole is the whole cell's, and is positive where its positive end is on top.", "in_order": [{"state": "the surface before the step", "is": "a minimum", "lengths_Å": {"F57–Al1": 2.08, "F57–Al3": 1.75}, "bonded_neighbours_Å": {"Al1": "F51 1.69, F59 1.93, F38 1.98, F57 2.08, O92 1.82, O83 1.91", "Al3": "F57 1.75, O102 1.84, O81 1.85, O104 1.87, O92 1.89", "F57": "Al3 1.75, Al1 2.08"}, "bader_charges_e": {"Al1": 2.63, "Al3": 2.59, "F57": -0.89}, "gap_eV": {"r²SCAN+rVV10": 4.65, "HSE06-D3(BJ)": 5.74}, "band_edges_from_the_vacuum_eV": {"r²SCAN+rVV10": {"highest_filled": -7.95, "lowest_empty": -3.31}, "HSE06-D3(BJ)": {"highest_filled": -8.81, "lowest_empty": -3.07}}, "dipole_e_Å": -0.02}, {"state": "the arriving gas", "is": "a molecule of SiC₅H₁₅N", "lengths_Å": {"Si109–N122": 1.74}, "bonded_neighbours_Å": {"Si109": "N122 1.74, C118 1.87, C114 1.87, C110 1.88", "N122": "C124 1.45, C123 1.45, Si109 1.74"}, "bader_charges_e": {"Si109": 3.02, "N122": -1.51}, "homo_lumo_gap_eV": {"r²SCAN+rVV10": 4.76, "HSE06-D3(BJ)": 5.12}}, {"state": "the adsorbed complex", "is": "a minimum off the path, the lowest that was found with the gas whole, which may lie at another site", "energy_eV": -2.34, "lengths_Å": {"Si109–N122": 1.85, "N122–Al35": 1.96, "Si109–Al35": 3.22}, "bonded_neighbours_Å": {"Al35": "O104 1.81, O102 1.85, F41 1.82, F37 1.82, N122 1.96", "Si109": "C110 1.85, C114 1.86, C118 1.87, N122 1.85", "N122": "C123 1.50, C124 1.50, Si109 1.85, Al35 1.96"}, "bader_charges_e": {"Al35": 2.6, "Si109": 2.97, "N122": -1.59, "sum over the atoms from the gas": 0.08}, "gap_eV": {"r²SCAN+rVV10": 4.64, "HSE06-D3(BJ)": 5.74}, "dipole_e_Å": 1.19, "other_bonds_since_the_reactants": "Al17–F54 and Al35–N122 formed, and Al35–F54 parted"}, {"state": "the path's start", "is": "a minimum", "energy_eV": -0.5, "lengths_Å": {"N122–Al1": 4.02, "Si109–F57": 3.55, "Si109–N122": 1.73, "F57–Al1": 2.07, "F57–Al3": 1.75}}, {"state": "saddle 1", "is": "a saddle", "energy_eV": -0.1, "lengths_Å": {"N122–Al1": 2.95, "Si109–F57": 2.74, "Si109–N122": 1.8, "F57–Al1": 2.99, "F57–Al3": 1.67}, "angles_deg": {"Si109–N122–Al1": 129, "F57–Al1–N122": 58, "N122–Si109–F57": 76, "Al1–F57–Si109": 97, "Al3–F57–Si109": 136}, "imaginary_wavenumber_per_cm": 38, "bonded_neighbours_Å": {"Al1": "F51 1.74, F38 1.89, F59 1.93, O92 1.85, O83 1.86", "Al3": "F57 1.67, O81 1.83, O102 1.86, O104 1.88, O92 1.91", "F57": "Al3 1.67", "Si109": "N122 1.80, C110 1.87, C118 1.88, C114 1.88", "N122": "C123 1.48, C124 1.48, Si109 1.80"}, "bader_charges_e": {"Al1": 2.62, "Al3": 2.59, "F57": -0.9, "Si109": 2.99, "N122": -1.45}, "gap_eV": {"r²SCAN+rVV10": 3.16, "HSE06-D3(BJ)": 4.06}, "dipole_e_Å": 0.29}, {"state": "intermediate 1", "is": "a minimum", "energy_eV": -0.15, "lengths_Å": {"N122–Al1": 2.33, "Si109–F57": 2.54, "Si109–N122": 1.86, "F57–Al1": 2.99, "F57–Al3": 1.68}, "other_bonds_since_the_reactants": "Al30–F51 formed"}, {"state": "saddle 2", "is": "a saddle", "energy_eV": 0.91, "lengths_Å": {"N122–Al1": 2.01, "Si109–F57": 1.82, "Si109–N122": 2.56, "F57–Al1": 3.1, "F57–Al3": 1.8}, "angles_deg": {"Si109–N122–Al1": 126, "F57–Al1–N122": 55, "N122–Si109–F57": 69, "Al1–F57–Si109": 109, "Al3–F57–Si109": 127}, "imaginary_wavenumber_per_cm": 117, "bonded_neighbours_Å": {"Al1": "F51 1.85, F38 1.95, F59 1.98, O92 1.92, O83 1.96, N122 2.01", "Al3": "F57 1.80, O81 1.82, O92 1.83, O102 1.85, O104 1.86", "F57": "Al3 1.80, Si109 1.82", "Si109": "F57 1.82, C118 1.87, C114 1.87, C110 1.88", "N122": "C123 1.48, C124 1.49, Al1 2.01"}, "bader_charges_e": {"Al1": 2.6, "Al3": 2.59, "F57": -0.93, "Si109": 2.92, "N122": -1.33}, "gap_eV": {"r²SCAN+rVV10": 3.27, "HSE06-D3(BJ)": 4.17}, "dipole_e_Å": 0.58, "other_bonds_since_the_reactants": "Al30–F51 formed"}, {"state": "the path's end", "is": "a minimum", "energy_eV": -1.54, "lengths_Å": {"N122–Al1": 2.11, "Si109–F57": 1.71, "Si109–N122": 4.97, "F57–Al1": 5.8, "F57–Al3": 3.57}, "bonded_neighbours_Å": {"Al1": "F51 1.72, F38 1.93, F59 1.98, O92 1.85, O83 1.94, N122 2.11", "Al3": "O102 1.85, O81 1.86, O104 1.88, O92 1.89, N122 1.93", "F57": "Si109 1.71, Al17 1.92", "Si109": "F57 1.71, C114 1.84, C110 1.84, C118 1.85", "N122": "C123 1.48, C124 1.48, Al3 1.93, Al1 2.11"}, "bader_charges_e": {"Al1": 2.61, "Al3": 2.56, "F57": -0.92, "Si109": 3.02, "N122": -1.49}, "gap_eV": {"r²SCAN+rVV10": 4.69, "HSE06-D3(BJ)": 5.77}, "dipole_e_Å": 1.04, "other_bonds_since_the_reactants": "Al3–N122 and Al17–F57 formed"}, {"state": "the surface after the step", "is": "a minimum", "lengths_Å": {"N122–Al1": 2.12}, "bonded_neighbours_Å": {"Al1": "F51 1.72, F38 1.93, F59 1.97, O92 1.84, O83 1.95, N122 2.12", "Al3": "O102 1.85, O81 1.87, O104 1.89, O92 1.89, N122 1.92", "N122": "C123 1.48, C124 1.49, Al3 1.92, Al1 2.12"}, "bader_charges_e": {"Al1": 2.61, "Al3": 2.56, "N122": -1.5}, "gap_eV": {"r²SCAN+rVV10": 4.6, "HSE06-D3(BJ)": 5.58}, "band_edges_from_the_vacuum_eV": {"r²SCAN+rVV10": {"highest_filled": -7.41, "lowest_empty": -2.81}, "HSE06-D3(BJ)": {"highest_filled": -8.14, "lowest_empty": -2.56}}, "dipole_e_Å": 0.36, "other_bonds_since_the_reactants": "Al3–N122 formed"}, {"state": "the leaving gas", "is": "a molecule of SiC₃H₉F", "lengths_Å": {"Si109–F57": 1.61}, "bonded_neighbours_Å": {"F57": "Si109 1.61", "Si109": "F57 1.61, C114 1.86, C118 1.86, C110 1.86"}, "bader_charges_e": {"F57": -0.88, "Si109": 3.06}, "homo_lumo_gap_eV": {"r²SCAN+rVV10": 7.31, "HSE06-D3(BJ)": 7.63}}]}, "structures": {"about": "Positions in Å of the reacting groups and the atoms that hold them, with the vacuum along +z. The minima and saddles are r²SCAN+rVV10's. The slab is periodic in its plane, so two bonded atoms may be printed a cell apart.", "the path's start": "Al1 8.33 4.42 13.29; Al3 8.19 7.26 13.66; Al17 9.29 9.74 13.34; F38 10.27 4.70 13.21; F51 8.57 2.90 14.00; F57 8.64 5.92 14.68; F59 6.54 4.73 13.95; O81 9.20 8.20 12.43; O83 7.48 3.70 11.73; O92 8.25 5.95 12.30; O102 6.37 7.44 13.87; O104 8.20 8.93 14.50; Si109 10.84 5.37 17.41; C110 11.83 5.92 15.92; H111 12.40 5.09 15.50; H112 11.16 6.30 15.14; H113 12.54 6.71 16.17; C114 12.05 5.03 18.80; H115 12.77 4.25 18.53; H116 12.61 5.92 19.07; H117 11.53 4.68 19.70; C118 9.67 6.73 17.91; H119 8.89 6.89 17.16; H120 9.19 6.53 18.87; H121 10.22 7.67 18.01; N122 9.93 3.97 16.96; C123 8.67 3.65 17.62; C124 10.65 2.76 16.58; H125 8.13 4.57 17.84; H126 8.82 3.10 18.56; H127 8.05 3.03 16.97; H128 11.57 3.02 16.04; H129 10.93 2.14 17.44; H130 10.03 2.15 15.92", "saddle 1": "Al1 8.36 4.28 13.23; Al3 8.29 7.39 13.64; Al17 9.27 9.82 13.23; F38 10.23 4.53 13.22; F51 8.47 2.63 13.77; F57 9.51 6.70 14.56; F59 6.67 4.78 14.01; O81 9.09 8.33 12.29; O83 7.47 3.71 11.70; O92 8.29 5.93 12.40; O102 6.45 7.46 13.92; O104 8.21 9.09 14.43; Si109 9.71 5.66 17.08; C110 11.44 6.04 16.49; H111 12.18 5.42 17.02; H112 11.56 5.87 15.42; H113 11.70 7.08 16.68; C114 9.88 5.09 18.87; H115 10.55 4.24 19.00; H116 10.30 5.92 19.44; H117 8.92 4.84 19.33; C118 8.50 7.09 17.14; H119 7.66 6.95 16.46; H120 8.09 7.21 18.14; H121 8.99 8.03 16.86; N122 9.02 4.31 16.10; C123 7.74 3.89 16.70; C124 9.99 3.19 16.15; H125 7.10 4.76 16.86; H126 7.88 3.38 17.66; H127 7.22 3.20 16.05; H128 10.90 3.47 15.61; H129 10.27 2.93 17.17; H130 9.56 2.30 15.70", "saddle 2": "Al1 8.34 4.28 13.41; Al3 8.23 7.40 13.59; Al17 9.26 9.83 13.23; F38 10.24 4.53 13.06; F51 8.41 2.44 13.66; F57 9.61 6.85 14.59; F59 6.48 4.74 13.94; O81 9.10 8.32 12.29; O83 7.46 3.73 11.74; O92 8.28 5.95 12.47; O102 6.41 7.48 13.92; O104 8.19 9.06 14.42; Si109 9.66 6.71 16.40; C110 10.81 8.20 16.39; H111 11.00 8.54 17.41; H112 11.78 7.97 15.96; H113 10.39 9.05 15.85; C114 10.54 5.66 17.67; H115 11.53 5.32 17.36; H116 10.69 6.37 18.49; H117 9.98 4.81 18.07; C118 7.96 7.22 16.98; H119 7.16 7.06 16.25; H120 7.69 6.66 17.87; H121 7.98 8.28 17.22; N122 8.84 4.54 15.33; C123 7.76 4.13 16.26; C124 10.02 3.66 15.60; H125 6.94 4.84 16.22; H126 8.13 4.11 17.29; H127 7.37 3.13 16.05; H128 10.95 4.15 15.32; H129 10.08 3.41 16.66; H130 9.97 2.70 15.07", "the path's end": "Al1 8.34 4.42 13.32; Al3 8.15 7.24 13.73; Al17 9.47 9.66 13.63; F38 10.25 4.56 13.05; F51 8.54 2.86 14.02; F57 10.55 9.44 15.19; F59 6.47 4.70 13.89; O81 9.29 8.17 12.59; O83 7.50 3.71 11.73; O92 8.23 5.97 12.32; O102 6.32 7.43 13.88; O104 8.10 8.93 14.55; Si109 10.69 9.91 16.84; C110 10.65 11.75 16.84; H111 10.87 12.09 17.86; H112 11.41 12.17 16.19; H113 9.66 12.14 16.57; C114 12.26 9.11 17.35; H115 13.11 9.52 16.80; H116 12.43 9.27 18.42; H117 12.24 8.03 17.17; C118 9.19 9.21 17.67; H119 9.22 8.12 17.74; H120 9.14 9.61 18.68; H121 8.28 9.50 17.14; N122 8.71 5.80 14.88; C123 7.97 5.54 16.13; C124 10.12 6.00 15.28; H125 6.90 5.43 15.95; H126 8.11 6.36 16.84; H127 8.32 4.61 16.59; H128 10.72 6.45 14.48; H129 10.18 6.69 16.13; H130 10.60 5.06 15.57"}, "notes_on_the_results": {"doubts": ["The path's start lies 1.84 eV above the adsorbed complex. No path up to it was converged, so a higher saddle may lie there.", "Another proposed path, which might be lower, came to nothing in DFT. The path has a hump, at which no saddle was found.", "In the adsorbed complex, from which the barrier counts, the gas is bonded to Al35 and not to the reacting site. It binds there by 2.34 eV in r²SCAN+rVV10, so much of that value may be its release, and not the reaction's own barrier."]}, "run_times": ["search for a molecule's low forms with the learned potential OrbMol-v2, 2 runs (14 to 22 atoms): 22 to 108 s each on 8 vCPUs (AMD EPYC).", "search for the step's paths with the learned potential PET-MAD and D3(BJ) (130 atoms): 4,386 s on 16 vCPUs (AMD EPYC).", "r²SCAN+rVV10 relaxation, with the learned potential PET-MAD choosing the steps, 17 runs (108 to 130 atoms): 36 to 580 s each on 16 vCPUs (AMD EPYC, AMD EPYC 9755, Intel Xeon, Intel Xeon 6975P-C).", "r²SCAN+rVV10 single point, with a search for lower electronic states, 22 runs (108 to 130 atoms): 52 to 262 s each on 16 vCPUs (AMD EPYC, AMD EPYC 9755, Intel Xeon, Intel Xeon 6975P-C, Intel Xeon Platinum 8259CL).", "r²SCAN+rVV10 relaxation of a molecule in the DFT code, with the learned potential PET-MAD choosing the steps, 3 runs (14 to 22 atoms): 24 to 84 s each on 8 vCPUs (AMD EPYC, Intel Xeon).", "r²SCAN+rVV10 single point of a molecule in the DFT code, with a search for lower electronic states, 5 runs (14 to 22 atoms): 28 to 99 s each on 8 vCPUs (AMD EPYC, Intel Xeon).", "r²SCAN+rVV10 search for saddles and their ends in the DFT code, with the learned potential PET-MAD choosing the steps (130 atoms): 4,154 s on 16 vCPUs (AMD EPYC).", "rev-vdW-DF2 single point of a molecule in the DFT code, with a search for lower electronic states, 4 runs (14 to 22 atoms): 23 to 68 s each on 8 vCPUs (AMD EPYC).", "RPBE single point of a molecule in the DFT code, with a search for lower electronic states, 4 runs (14 to 22 atoms): 15 to 38 s each on 8 vCPUs (AMD EPYC).", "HSE06-D3(BJ) single point of a molecule in the DFT code, with a search for lower electronic states, 2 runs (22 atoms): 17 to 21 s each on one H200.", "ωB97M-V single point of a molecule in the DFT code, with a search for lower electronic states, 3 runs (14 to 22 atoms): 18 to 19 s each on one H200.", "HSE06-D3(BJ) single point of a molecule in the DFT code, with a search for lower electronic states, 2 runs (14 atoms): 29 to 38 s each on 8 vCPUs (AMD EPYC).", "ωB97M-V single point of a molecule in the DFT code, with a search for lower electronic states (14 atoms): 74 s on 8 vCPUs (AMD EPYC).", "rev-vdW-DF2 single point, with a search for lower electronic states, 4 runs (108 to 130 atoms): 51 to 118 s each on 16 vCPUs (AMD EPYC, AMD EPYC 9755).", "RPBE single point, with a search for lower electronic states, 4 runs (108 to 130 atoms): 22 to 63 s each on 16 vCPUs (AMD EPYC, AMD EPYC 9755).", "HSE06-D3(BJ) single point, with a search for lower electronic states (108 atoms): 13 s on one H200.", "ωB97M-V single point, with a search for lower electronic states (108 atoms): 27 s on one H200.", "rev-vdW-DF2 single points on 5 structures in the DFT code, with a search for lower electronic states (130 atoms): 691 s on 16 vCPUs (Intel Xeon).", "RPBE single points on 5 structures in the DFT code, with a search for lower electronic states (130 atoms): 359 s on 16 vCPUs (Intel Xeon).", "HSE06-D3(BJ) single points on 5 structures in the DFT code, with a search for lower electronic states (130 atoms): 84 s on one H100.", "ωB97M-V single points on 5 structures in the DFT code, with a search for lower electronic states (130 atoms): 176 s on one H100.", "r²SCAN+rVV10 force constants by finite differences in the DFT code, 7 runs (108 to 130 atoms): 1,195 to 2,780 s each on 16 vCPUs (AMD EPYC 9755, Intel Xeon).", "r²SCAN+rVV10 force constants by finite differences in the DFT code, 2 runs (14 to 22 atoms): 154 to 302 s each on 8 vCPUs (AMD EPYC).", "search for bound states with the learned potential PET-MAD and D3(BJ), 2 runs (130 atoms): 304 to 449 s each on 16 vCPUs (AMD EPYC, AMD EPYC 9755).", "HSE06-D3(BJ) single point, with a search for lower electronic states, 3 runs (108 to 130 atoms): 13 to 18 s each on one H100.", "ωB97M-V single point, with a search for lower electronic states, 3 runs (108 to 130 atoms): 32 to 36 s each on one H100.", "search for low forms with the learned potential PET-MAD and D3(BJ), 5 runs (104 to 116 atoms): 747 to 4,035 s each on 16 vCPUs (AMD EPYC).", "search for low forms with the learned potential PET-MAD and D3(BJ) (108 atoms): 3,454 s on 32 vCPUs (AMD EPYC).", "r²SCAN+rVV10 relaxation of a molecule in the DFT code, with the learned potential OrbMol-v2 choosing the steps, 2 runs (14 to 22 atoms): 19 to 61 s each on 16 vCPUs (AMD EPYC).", "a run of the DFT code that needed more memory (14 atoms): 55 s on 8 vCPUs (AMD EPYC)."]}